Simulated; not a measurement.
{"step": "RuCl2(CO)3* → RuCl2(CO)2* + CO*", "face": "CsCl-type RuSi(110)", "about": "Part of a network of reactions for the thermal atomic layer deposition of RuSi on itself. The slab was cut from the crystal at rev-vdW-DF2's lattice (a = 2.931 Å), and is 6.3 Å thick, with its lowest 50% of atoms held and Ru and Si outermost. In rev-vdW-DF2 it had the lowest surface energy of 8 endings of 5 low-index faces that aren't polar, each in its smallest cell, at chemical potentials midway between those of the film's equilibria with its two neighbouring solids. In rev-vdW-DF2's tests of this slab with Cl, CO and an adatom, a finer k-mesh than the energies' moved an energy of adsorption by up to 0.03 eV (1.5%), a wider cell (where the site was the same) by 0.02 eV (1.1%), and more held layers by 0.04 eV (2.2%), where the percentages are of those energies' mean size. The film is taken to be this form of the crystal, though it may grow in another, or be amorphous.", "method": "Plane-wave PAW DFT in our DFT code. rev-vdW-DF2 made the structures and vibrations, from starts that learned potentials proposed, and r²SCAN+rVV10, optB88-vdW and RPBE are single points on those structures. optB88-vdW is close kin to rev-vdW-DF2, so their agreement shows little, and RPBE has no dispersion, so it binds large fragments too weakly. A star marks what is adsorbed. Each fragment is alone in its cell on a clean face, where a film that grows is crowded and rough. Energies are electronic, with no zero-point energy unless they say so. The slab is Ru32Si32, with its lowest 32 atoms held, in a cell of 0.97 nm² by 25 Å, with a dipole correction. Its k-mesh is 2×2 shifted for structures and 3×3 for energies, which are extrapolated from a Gaussian smearing of 0.2 eV. Each energy had a search for lower electronic states. rev-vdW-DF2's also tested for a magnet, and the other methods have spin only where it found one. Wavenumbers are with the slab held still, so by the reduced mass the stretch of a bond to one of its atoms is too low, by up to about half where that atom is much the lighter. Reactants and products are each at their lowest found, and apart, from runs that aren't among those timed here. For a metal complex that any cycle doses, a whole silane, H2, O2, O3 and N2O, that is only among the forms in which it lands from the gas. Free molecules and solids were relaxed in rev-vdW-DF2 too, in cells and meshes of their own, and each method has one cutoff for them and the slab. Atoms count as bonded within 1.22 times the sum of their covalent radii plus 0.1 Å, and hollows of different stacking aren't told apart.", "search": "The learned potential PET-MAD began 18 scans and 40 guesses with the bonds half made, and refined the lowest, which it also tried at 24 other places. Another learned potential climbed from 32 copies of the lowest tops. DFT tried 3 of the lowest paths, and a lower one may exist. Moves between sites and conformers are taken to be faster than the step. One calculator jumped between all these structures, which is the likely cause of any warning on its trajectory's energy.", "known_errors": ["Against 15 barriers of small molecules on Ru, Rh, Ir and NiAl, derived from measurements (three are those of functionals that match molecular beams, one of them RPBE), the mean absolute error was 0.41 eV (46% of the mean size) in rev-vdW-DF2, 0.50 (55%) in r²SCAN+rVV10, 0.35 (39%) in optB88-vdW and 0.16 (18%) in RPBE. On average rev-vdW-DF2 put the 7 from the gas 0.56 eV (77%) too low, the 5 splittings on the surface 0.29 eV (31%) too low and the 3 recombinations 0.28 eV (22%) too high. In rev-vdW-DF2, 29 differences between them of over 0.2 eV (0.87 on average) were 58% off, and 86% had the right sign. So rev-vdW-DF2 missed our pass mark (0.2 eV and 25%, with differences under 50% off and 85% right in sign). RPBE met it. Trends between faces are barely tested. No measured case had a halogen, a precursor or a large ligand, or was on Mo or a silicide.", "In all 26 whole reactions that were checked against tabulated enthalpies (of metal halides, carbonyls and RuO₄), all four methods put the way from the gaseous precursor to the film too far uphill, by a mean 1.6 to 1.9 eV a molecule (47% to 57% of the mean size). Their spread doesn't show this error, and how it's shared among the steps is unknown.", "A random 162 steps were searched again on PET-MAD alone, about three times as hard and from another seed. In rev-vdW-DF2 its top was over 0.1 eV lower (about 14% of a typical barrier) in 24, and that much higher in 11. Only 10 of the lower ones were converged saddles that lead to the products, and those were at most 0.5 eV lower.", "As a test of the program alone, VASP made r²SCAN+rVV10 single points on the same structures for 1099 steps of smaller fragments without spin. Its barriers differed from our DFT code's by a mean 0.004 eV (0.6% of their mean size), and by at most 0.03."], "outcome": "The top is a saddle that was converged on DFT's forces, with a negative curvature along its mode. DFT relaxations from its two sides gave the structures before and after it. Those could stop at 0.05 eV/Å, so either may be a shelf and no true minimum.", "top_above_the_reactants_eV": {"rev-vdW-DF2": 0.51, "r²SCAN+rVV10": 0.48, "optB88-vdW": 0.44, "RPBE": 0.35, "range": "0.16 eV, 36% of their mean size (0.07 eV without RPBE)"}, "top_above_the_free_molecule_eV": {"rev-vdW-DF2": -2.65, "r²SCAN+rVV10": -2.89, "optB88-vdW": -2.65, "RPBE": -0.83, "range": "2.06 eV, 91% of their mean size (0.24 eV without RPBE)", "signs": "agree"}, "reaction_energy_eV": {"rev-vdW-DF2": -0.83, "r²SCAN+rVV10": -0.89, "optB88-vdW": -0.79, "RPBE": -0.83, "range": "0.10 eV, 12% of their mean size (0.10 eV without RPBE)", "signs": "agree"}, "rates": {"about": "By transition-state theory, at kT/h over the highest in free energy of the top and the two sides, with no tunnelling, diffusion or count of equivalent paths. Where two fragments meet, a constant is per site, and is to be multiplied by both coverages. The adsorbate's atoms vibrate harmonically on a rigid slab, with imaginary modes and those under 50 cm⁻¹ raised to that, which understates the entropy of what is loosely bound.", "°C": [200, 300, 400], "forward": {"rev-vdW-DF2_zero_point_change_to_the_top_eV": 0.01, "rev-vdW-DF2_prefactor_over_the_top_at_300_°C_per_s": "4.2e+12", "log10_rate_constant_per_s": {"rev-vdW-DF2": [7.1, 8.1, 8.8], "r²SCAN+rVV10": [7.4, 8.4, 9.0], "optB88-vdW": [7.8, 8.7, 9.3], "RPBE": [8.8, 9.5, 9.9], "range": [1.7, 1.4, 1.1], "range_without_RPBE": [0.7, 0.6, 0.5]}}, "backward": {"rev-vdW-DF2_zero_point_change_to_the_top_eV": 0.0, "rev-vdW-DF2_prefactor_over_the_top_at_300_°C_per_s": "1.1e+13", "log10_rate_constant_per_s": {"rev-vdW-DF2": [-1.2, 1.3, 3.1], "r²SCAN+rVV10": [-1.6, 1.0, 2.8], "optB88-vdW": [-0.1, 2.2, 3.8], "RPBE": [0.4, 2.7, 4.2], "range": [2.0, 1.7, 1.4], "range_without_RPBE": [1.5, 1.2, 1.0]}}, "from_the_gas": {"about": "Of an ideal gas that is trapped at every collision, and then either leaves or takes this step, on 15 sites a nm².", "collisions_per_site_and_s_at_10_Pa": [5000.0, 4600.0, 4200.0], "log10_chance_per_collision": {"rev-vdW-DF2": [0.0, 0.0, 0.0], "r²SCAN+rVV10": [0.0, 0.0, 0.0], "optB88-vdW": [0.0, 0.0, 0.0], "RPBE": [0.0, 0.0, -0.3], "range": [0.0, 0.0, 0.3], "range_without_RPBE": [0.0, 0.0, 0.0]}}}, "in_rev-vdW-DF2": {"apart": {"RuCl2(CO)3*": "Ru to 2 Ru and 1 Si; C to 1 Ru (×2); Cl to 1 Ru (×2)", "RuCl2(CO)2*": "Ru to 2 Ru and 1 Si; C to 1 Ru (×2); Cl to 1 Ru (×2)", "CO*": "C to 1 Ru"}, "along_the_path": {"before": {"eV_against_the_top_on_the_structures_mesh": -0.21, "parting_Ru1–C4_Å": 2.0, "bonded": "Ru to 1 Ru and 1 Si; C to 1 Ru; Cl to 1 Ru (×2)"}, "top": {"eV_against_the_top_on_the_structures_mesh": 0.0, "parting_Ru1–C4_Å": 2.57, "bonded": "Ru to 1 Ru and 1 Si; C to 1 Ru; Cl to 1 Ru (×2)"}, "after": {"eV_against_the_top_on_the_structures_mesh": -0.4, "parting_Ru1–C4_Å": 3.44, "bonded": "Ru to 2 Ru and 1 Si; C to 1 Ru (×2); Cl to 1 Ru (×2)"}}, "at_the_top": {"bonds_to_the_slab_Å": {"Ru1–Si(s)": [2.47], "Ru1–Ru(s)": [3.06], "C4–Ru(s)": [1.94], "Cl8–Ru(s)": [2.48], "Cl9–Ru(s)": [2.46]}, "own_bonds_Å": {"Ru1–C2": 1.92, "C2–O3": 1.15, "C4–O5": 1.17, "Ru1–C6": 1.87, "C6–O7": 1.16, "Ru1–Cl8": 2.48, "Ru1–Cl9": 2.54}, "bader_charge_e": -0.85, "bader_charges_e": {"Ru1": 0.65, "C2": 1.0, "O3": -1.08, "C4": 0.82, "O5": -1.1, "C6": 0.87, "O7": -1.11, "Cl8": -0.43, "Cl9": -0.47}, "work_function_eV": {"clean": 5.14, "with_it": 5.62}, "d_band_centre_of_the_bonded_atoms_when_clean_eV": -1.33, "largest_move_of_a_slab_atom_Å": 0.28, "wavenumbers_cm-1": "59i 49 50 56 62 84 95 114 124 134 147 197 205 229 235 312 385 406 426 441 459 501 511 527 1887 1930 2044", "structure_Å": "Ru1 0.00 0.00 2.23; C2 -0.33 0.37 4.09; O3 -0.51 0.60 5.19; C4 -1.23 2.25 2.04; O5 -1.47 2.84 3.01; C6 1.75 0.55 2.55; O7 2.77 0.88 3.02; Cl8 0.51 -2.42 2.40; Cl9 -2.41 -0.79 2.29; Si(s) -0.36 -0.47 -0.18; Ru(s) -1.13 1.92 0.13; Ru(s) 0.52 -2.88 -0.04; Ru(s) -2.92 -0.45 -0.09"}}, "run_times": ["a search for a fragment's poses with the learned potential PET-MAD (73 atoms): 981 s on 16 vCPUs (AMD EPYC).", "a search for a step's saddles with the learned potential PET-MAD (73 atoms): 1,391 s on 16 vCPUs (AMD EPYC).", "rev-vdW-DF2 search for a saddle and its ends in our DFT code, with the learned potential PET-MAD choosing the steps, 2 runs (73 atoms): 362 to 486 s each on 16 vCPUs (AMD EPYC).", "rev-vdW-DF2 relaxation of a slab in our DFT code (64 atoms): 22 s on 16 vCPUs (AMD EPYC).", "rev-vdW-DF2 single point on a slab in our DFT code, with a search for lower electronic states, 3 runs (64 to 73 atoms): 13 to 279 s each on 16 vCPUs (AMD EPYC).", "r²SCAN+rVV10 single point on a slab in our DFT code, with a search for lower electronic states, 2 runs (64 to 73 atoms): 79 to 167 s each on 16 vCPUs (AMD EPYC).", "optB88-vdW single point on a slab in our DFT code, with a search for lower electronic states, 2 runs (64 to 73 atoms): 22 to 42 s each on 16 vCPUs (AMD EPYC).", "RPBE single point on a slab in our DFT code, with a search for lower electronic states, 2 runs (64 to 73 atoms): 19 to 41 s each on 16 vCPUs (AMD EPYC).", "searches for saddles and their ends with a learned potential, and not DFT (73 atoms): 27 s on one shared H100.", "rev-vdW-DF2 force constants of an adsorbate by finite differences in our DFT code, 2 runs (73 atoms): 288 to 535 s each on 16 vCPUs (AMD EPYC)."]}